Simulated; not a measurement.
{"formula": "AlMoO(PO4)2", "space_group": "P4/ncc", "property": "magnetic ordering temperature, exchange couplings and magnons", "method": {"name": "r²SCAN+U (U = 2.7 eV on Mo) fit to collinear orders' energies, with a classical Monte Carlo", "program": "The DFT code and UppASD 6.0.2", "known_error": "On oxides and fluorides with a U it was mostly too low, and came within a quarter of the measured ordering temperature for 7 of 9 in our first test but only 1 of 11 in a second, where it gave 0.1 to 2 times the measured one, and it was far too high for a ferromagnetic iodide."}, "notes": ["The couplings are from the energies of collinear orders, with the relaxed crystal held. 13 runs were made, in cells of up to 104 atoms. The k-meshes have 8 to 27 points.", "The magnons are from linear spin-wave theory without anisotropy.", "The Curie–Weiss temperature is much rougher than an ordering temperature, and can have the wrong sign where couplings compete.", "A coupling's neighbours are the number of such pairs that an atom of its first site has, on average.", "With the same couplings, quantum spins S would have mean-field and Curie–Weiss temperatures (S + 1)/S times as large as these classical ones.", "With a U the couplings and magnons may still be too strong. Classical spins order too low, which can hide that in the temperature.", "The remaining notes are on the crystal's structure and ground state.", "The gap in r²SCAN+U may be too narrow, but a U on Mo or W can also open a gap in a crystal that is really a metal.", "r²SCAN+U can choose the wrong magnetic order, or give one to a crystal that really has none.", "A U can give moments to a compound with one d electron that really has none, as it does the metal SrVO₃, and VO₂, whose ions really pair."], "structure": {"origin_choice": 2, "cell": {"a": 8.809, "c": 8.715}, "sites": [["Al", "4b", 0.75, 0.25, 0], ["Mo", "4c", 0.25, 0.25, 0.17], ["P", "8f", 0.0651, 0.9349, 0.25], ["O", "4c", 0.25, 0.25, 0.4783], ["O", "16g", 0.0849, 0.1066, 0.2257], ["O", "16g", 0.1173, 0.6519, 0.6086]], "relaxed_in": "r²SCAN+U (U = 2.7 eV on Mo)", "starting_structure": "a measured one from the Crystallography Open Database"}, "values": {"neel_temperature_K": 2.3, "mean_field_temperature_K": 4.1, "curie_weiss_temperature_K": -3.9, "model_keeps_the_order": true, "magnon_bandwidth_meV": 2.2, "fastest_magnon_speed_km_per_s": 1.4, "slowest_magnon_speed_km_per_s": 0.22, "mean_spins_with_what_they_induce_μB": {"Mo": 1.0}, "chief_couplings": [{"pair": "Mo–Mo", "distance_Å": 4.36, "neighbours": 2, "spins": "parallel", "J_meV": 0.01}, {"pair": "Mo–Mo", "distance_Å": 6.38, "neighbours": 4, "spins": "opposed", "J_meV": -0.26}]}, "ground_state": {"method": "r²SCAN+U", "program": "dft", "energy_above_hull_meV_per_atom": 0, "magnetic_order": "antiferromagnetic"}, "notes_on_the_results": {"notes": ["They are fitted to E = −Σ J e·e over pairs of unit vectors, so a positive J favours parallel spins. There are 6 couplings, out to 8.8 Å, which take in those of longer bonds. Of the couplings, 4 are too small to tell from none, and taken as none. The fit misses the energies by 0.01 meV per spin, where those energies span 1.0 meV per spin.", "All of one atom's couplings add up to: Mo +1.05 meV. In such a sum each counts as positive where it favours this order. In the model, parallel spins lie 1.0 meV per spin above this order, with the structure held.", "In the model this order is stable against every small turn, so no spiral, canting or other order lies lower."]}, "run_times": {"this_property": ["r²SCAN+U single point, 13 runs (spin-polarised): from 32 s (52 atoms, 3×3×3 k-mesh) to 3.0 min (104 atoms, 2×2×2 k-mesh) on 16 vCPUs, summing to 24 min.", "UppASD, classical Heisenberg Monte Carlo temperature scan with the model's ground state and spin waves (4 spins and 12 couplings per cell, supercells of some thousands of spins): 24 s on 16 vCPUs (Intel Xeon).", "Together these used 6.4 vCPU-hours."]}}